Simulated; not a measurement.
{"formula": "CaFe2Ti2(PO4)6", "space_group": "R3", "property": "electric field gradients and quadrupole couplings", "method": {"name": "r²SCAN+U (U = 2.5 eV on Fe and 1.4 eV on Ti)", "program": "dft", "known_error": "In our tests on 74 crystals, none a known magnet or with a U, 83 quadrupole couplings lay typically 10% from the measured ones, but small ones can be far off, and in four salts with nearly degenerate d orbitals Fe's Mössbauer splittings were mostly 1.6 to 3 times too large."}, "notes": ["The gradients are for atoms at rest. Vzz is the tensor's principal value of largest size. A coupling is the size of eQVzz/h, for the isotope's tabulated quadrupole moment Q (Stone, IAEA, INDC(NDS)-0833, 2021). A site's number counts its element's sites in the structure's order.", "The gradients are those of the magnetic state, whose order, uneven filling of the orbitals or slight distortion can give a site a gradient or an asymmetry that the structure's symmetry forbids. Where it makes a site's atoms differ, the largest is given. An NQR line leaves out the hyperfine field of that order, which would split it.", "The remaining notes are on the crystal's structure and ground state.", "In our tests on oxides, the gap in r²SCAN with a U missed measured ones by 0.5 eV on average, and was about as often too wide as too narrow.", "r²SCAN+U can choose the wrong magnetic order, or give one to a crystal that really has none."], "caution": "Some of these results are doubtful; see the notes after them.", "values": {"sites": {"Ca": {"Vzz_1e21_V_per_m2": -5.25, "asymmetry": 0.0, "isotope": "43Ca", "quadrupole_coupling_size_MHz": 5.18, "highest_NQR_line_MHz": 1.11}, "Fe1": {"Vzz_1e21_V_per_m2": -0.53, "asymmetry": 0.0}, "Fe2": {"Vzz_1e21_V_per_m2": -0.47, "asymmetry": 0.0}, "Ti1": {"Vzz_1e21_V_per_m2": 1.09, "asymmetry": 0.0, "Vzz_axis": "along c", "isotope": "49Ti", "quadrupole_coupling_size_MHz": 6.48, "highest_NQR_line_MHz": 1.39}, "Ti2": {"Vzz_1e21_V_per_m2": -1.14, "asymmetry": 0.0, "Vzz_axis": "along c", "isotope": "49Ti", "quadrupole_coupling_size_MHz": 6.81, "highest_NQR_line_MHz": 1.46}, "P1": {"Vzz_1e21_V_per_m2": 1.37, "asymmetry": 0.73}, "P2": {"Vzz_1e21_V_per_m2": 0.45, "asymmetry": 0.91}, "O1": {"Vzz_1e21_V_per_m2": 9.36, "asymmetry": 0.3, "isotope": "17O", "quadrupole_coupling_size_MHz": 5.8, "highest_NQR_line_MHz": 1.71}, "O2": {"Vzz_1e21_V_per_m2": 9.19, "asymmetry": 0.43, "isotope": "17O", "quadrupole_coupling_size_MHz": 5.69, "highest_NQR_line_MHz": 1.65}, "O3": {"Vzz_1e21_V_per_m2": 10.6, "asymmetry": 0.72, "isotope": "17O", "quadrupole_coupling_size_MHz": 6.58, "highest_NQR_line_MHz": 1.82}, "O4": {"Vzz_1e21_V_per_m2": 9.31, "asymmetry": 0.06, "isotope": "17O", "quadrupole_coupling_size_MHz": 5.76, "highest_NQR_line_MHz": 1.73}, "O5": {"Vzz_1e21_V_per_m2": 9.65, "asymmetry": 0.17, "isotope": "17O", "quadrupole_coupling_size_MHz": 5.97, "highest_NQR_line_MHz": 1.78}, "O6": {"Vzz_1e21_V_per_m2": 9.07, "asymmetry": 0.17, "isotope": "17O", "quadrupole_coupling_size_MHz": 5.61, "highest_NQR_line_MHz": 1.67}, "O7": {"Vzz_1e21_V_per_m2": 11.0, "asymmetry": 0.74, "isotope": "17O", "quadrupole_coupling_size_MHz": 6.81, "highest_NQR_line_MHz": 1.88}, "O8": {"Vzz_1e21_V_per_m2": 8.39, "asymmetry": 0.35, "isotope": "17O", "quadrupole_coupling_size_MHz": 5.19, "highest_NQR_line_MHz": 1.52}}}, "structure": {"cell": {"a": 8.273, "c": 22.185}, "sites": [["Ca", "3a", 0, 0, -0.0003], ["Fe", "3a", 0, 0, 0.1473], ["Fe", "3a", 0, 0, 0.6473], ["Ti", "3a", 0, 0, 0.3537], ["Ti", "3a", 0, 0, 0.853], ["P", "9b", 0.0037, 0.2852, 0.747], ["P", "9b", 0.0427, 0.6637, 0.918], ["O", "9b", 0.0192, 0.8102, 0.1919], ["O", "9b", -0.0271, 0.805, 0.9133], ["O", "9b", 0.0846, 0.219, 0.6955], ["O", "9b", 0.0825, 0.2246, 0.4004], ["O", "9b", 0.144, 0.4756, 0.4733], ["O", "9b", 0.1872, 0.7385, 0.969], ["O", "9b", 0.2022, 0.7494, 0.2633], ["O", "9b", 0.1447, 0.4937, 0.7503]], "relaxed_in": "r²SCAN+U (U = 2.5 eV on Fe and 1.4 eV on Ti)", "starting_structure": "a calculated one from the Materials Project"}, "ground_state": {"method": "r²SCAN+U", "program": "dft", "energy_above_hull_meV_per_atom": 53, "magnetic_order": "ferromagnetic", "kind_of_order_is_decided_in_this_method": false}, "notes_on_the_results": {"notes": ["Where the asymmetry is near 1, Vzz's sign and axis say little.", "The remaining notes are on the crystal's structure and ground state.", "The crystal's relaxation moved far from the starting structure.", "The magnetic order is undecided, since the lowest states are too close to rank with confidence.", "The electrons with a U may settle in several states, and this is the lowest that a search found in this cell."]}, "run_times": {"this_property": ["r²SCAN+U single point with electric field gradients (35 atoms, 128 k-points, spin-polarised): 64 s on 16 vCPUs (AMD EPYC)."]}}